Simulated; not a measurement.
{"formula": "CsHg2Cl4", "space_group": "P-1", "property": "orbital make-up of the electronic states", "method": {"name": "r²SCAN+rVV10, with Löwdin's projections of the states", "program": "our DFT code", "known_error": "In our tests on 61 crystals, our DFT code and VASP agreed within 0.05 eV on a centre and 1 point on a share nine times in ten, but another choice of orbitals often changes a share by 10 to 60% of itself, and typically moves a centre by 0.1 eV, or by 0.3 for an early metal's d and 0.7 for a metal's p."}, "notes": ["Our DFT code projects the states on free atoms' orbitals, made orthogonal by Löwdin's method, and our own script averages over energy, so counts and shares are approximate.", "A shell's centre is the mean energy of the middle 80% of its filled states, over all its element's atoms, and its marks are the means around their 10% and 90% points. Its count includes its share of the bonds, so a formally empty shell has one too.", "Energies are from the valence-band top, and states are counted down to −17 eV. A shell may have gaps between its marks, so its centre is a mean and needn't be a level. Weight in a distant band can pull a mark far out, and the centre too.", "The shares of the highest filled and the lowest empty state are means over any states that are degenerate with them. Those within 0.3 eV can differ, since a flatter band nearby can outweigh that state.", "The empty d shell of Cs isn't projected on, so the other atoms' shares take in part of that weight.", "These states are calculated without spin–orbit coupling, which would split Cs 5p and Hg 5d.", "The remaining notes are on the crystal's structure and ground state.", "The gap of a halide in r²SCAN+rVV10 is typically 25 to 35% too narrow, by our tests."], "caution": "Some of these results are doubtful; see the notes after them.", "structure": {"cell": {"a": 6.584, "b": 7.633, "c": 9.336, "alpha": 107.87, "beta": 102.87, "gamma": 97.93}, "sites": [["Cs", "2i", 0.3482, 0.0775, 0.6988], ["Hg", "1a", 0, 0, 0], ["Hg", "1c", 0, 0.5, 0], ["Hg", "2i", 0.2962, 0.4742, 0.4414], ["Cl", "2i", 0.0075, 0.3876, 0.6479], ["Cl", "2i", 0.1774, 0.0811, 0.3233], ["Cl", "2i", 0.2623, 0.8213, 0.9475], ["Cl", "2i", 0.3054, 0.3859, 0.0727]], "relaxed_in": "r²SCAN+rVV10", "starting_structure": "a calculated one from the Alexandria database"}, "values": {"filled_shells": {"Cs 5p": {"electrons_per_atom": 6.0, "centre_eV": -6.97, "lower_mark_eV": -7.1, "upper_mark_eV": -6.6}, "Hg 5d": {"electrons_per_atom": 9.9, "centre_eV": -5.74, "lower_mark_eV": -6.7, "upper_mark_eV": -4.2}, "Cl 3p": {"electrons_per_atom": 5.6, "centre_eV": -2.12, "lower_mark_eV": -4.6, "upper_mark_eV": -1.0}}, "shares_within_0.3_eV_of_the_valence_band_top_percent": {"Cl 3p": 60, "Hg 5d": 4, "the rest": 36}, "shares_within_0.3_eV_of_the_conduction_band_bottom_percent": {"Cl 3p": 31, "Hg 5d": 3, "the rest": 65}, "shares_of_the_highest_filled_state_percent": {"Cl 3p": 61, "Hg 5d": 4, "the rest": 35}, "shares_of_the_lowest_empty_state_percent": {"Cl 3p": 32, "Hg 5d": 4, "the rest": 64}}, "ground_state": {"method": "r²SCAN+rVV10", "program": "our DFT code", "energy_above_hull_meV_per_atom": 58, "magnetic_order": "none"}, "notes_on_the_results": {"notes": ["The highest energy at which Cs 5p holds most of the states is −6.84 eV, with no empty range between that and the next filled states.", "The rest of the states lies in shells that aren't named, such as most elements' outer s, or in no orbital, as between the atoms. At the conduction-band bottom it is so large that the named shells are a poor description. Most metals' empty p shells aren't projected on, so their neighbours' counts and shares take in part of that weight.", "The remaining notes are on the crystal's structure and ground state.", "The crystal's relaxation began in space group P1 with 14 atoms in the primitive cell, and ended within 0.03 Å of the higher symmetry of space group P-1."]}, "run_times": {"this_property": ["Our DFT code, r²SCAN+rVV10 single point with density of states (14 atoms, 48 k-points, 504-point k-mesh for the density of states): 2.6 min on 16 vCPUs (Intel Xeon)."]}}